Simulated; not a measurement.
{"formula": "Fe3Co", "space_group": "Immm", "property": "surface energy and work function", "of": {"face": "(0 0 1)", "terminations": ["FeCo, with 2 Fe at 2.03 Å beneath it as cut", "2 Fe, with FeCo at 2.03 Å beneath it as cut"]}, "method": {"name": "r²SCAN on a slab", "program": "dft", "known_error": "In our r²SCAN tests on four faces of Fe and Ni, work functions were 0.25 to 1.0 eV too low, and Fe's mean surface energy matched measurement; other magnets' are untested."}, "notes": ["The slab was started in the crystal's magnetic order, and no other was tried at the face.", "The surface stress is rough: in our test on one face of a metal, it went from 0.8 to 1.9 N/m with the mesh and the thickness.", "The moments are sizes, for each element's outermost atoms, however deep those lie. Each is within a sphere whose radius is about 0.4 of its atom's shortest bond, so a change in that bond at the face changes the value by that alone.", "The cut breaks 35.2 Fe–Co (2.44 to 2.88 Å) and 35.2 Fe–Fe (2.50 to 2.83 Å) bonds per nm², for the two new faces together.", "The slab's two sides differ, so its energy and stress are their means, and any pair of numbers is in the order of the terminations.", "The slab is bare and stoichiometric. A learned potential (PET-OMat) chose its cut and starting positions, from which r²SCAN relaxed it, with its middle held. A reconstruction may have been missed, and no other thickness was tried.", "The remaining notes are on the crystal's structure and ground state.", "r²SCAN puts the magnetic metals Cr, Fe and Co too low in energy beside many of their compounds, so one that has been made can seem unstable, most of all where that element is among its competing phases.", "r²SCAN can give a metal moments that are too large, or that the real one lacks, and can choose the wrong order."], "values": {"mean_surface_energy_J_per_m2": 2.66, "work_function_eV": [4.94, 4.92], "mean_tensile_surface_stress_averaged_over_directions_N_per_m": 1.9, "outer_atoms_move_out_from_slab_middle_A": [{"Fe": 0.01, "Co": -0.07}, {"Fe": -0.02}], "moment_within_spheres_of_topmost_atoms_μB": [{"Fe": 3.07, "Co": 1.95}, {"Fe": 2.94, "Co": 1.93}], "their_moment_within_spheres_in_the_crystal_μB": [{"Fe": 2.93, "Co": 1.93}, {"Fe": 2.8, "Co": 1.93}]}, "structure": {"cell": {"a": 2.829, "b": 4.013, "c": 8.107}, "sites": [["Fe", "2a", 0, 0, 0], ["Fe", "4j", 0.5, 0, 0.2543], ["Co", "2c", 0.5, 0.5, 0]], "relaxed_in": "r²SCAN", "starting_structure": "a calculated one from the Alexandria database", "slab": {"atoms": 12, "thickness_A": 12.2, "surface_cell": {"a": 2.83, "b": 4.01, "gamma": 90.0}}}, "ground_state": {"method": "r²SCAN", "program": "dft", "energy_above_hull_meV_per_atom": 2, "magnetic_order": "ferromagnetic"}, "run_times": {"this_property": ["The learned potential PET-OMat, first guess at the structure, which DFT may not use (4 atoms): 11 s on 4 vCPUs (AMD EPYC).", "The learned potential PET-OMat, screening and relaxations of candidate slabs, 4 runs (at most 96 atoms): from 25 s (1 face) to 79 s (13 faces) on 16 vCPUs (AMD EPYC), summing to 2.6 min.", "r²SCAN relaxation in a fixed cell, 6 runs (spin-polarised, cell with vacuum): from 35 s (12 atoms, 117 k-points, 4 steps) to 2.1 min (32 atoms, 40 k-points, 5 steps) on 16 vCPUs (AMD EPYC), summing to 5.8 min.", "r²SCAN single point, 11 runs (spin-polarised): from 23 s (4 atoms, 4,900 k-points) to 2.4 min (32 atoms, 96 k-points, cell with vacuum) on 16 vCPUs (AMD EPYC), summing to 11 min.", "Together these used 5.1 vCPU-hours.", "These runs were for 6 cuts of its faces together."]}}